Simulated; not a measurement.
{"film": "amorphous In–Ga oxide (In:Ga = 1:1)", "defect": "an oxygen vacancy", "method": "Plane-wave PAW DFT in VASP 6.6.1, with the potentials In_d, Ga_d_GW, Zn, O and H, at 450 eV, in a periodic amorphous cell of about 72 metal atoms, made self-consistent at the one k-point (¼, ¼, ¼). Each run begins with a rough one in PBEsol, which in a charged cell gives a BRMIX warning, as it starts from neutral atoms. Every run is a single point at a structure that r²SCAN relaxed in our DFT code, in a cell that a learned potential had quenched. A defect's structure is a minimum from a search about one site. It needn't be the lowest there, nor its charge the stable one. The cell has one defect for about 100 O, and a uniform background cancels any charge. Its O are matched to the perfect film's by the least movement, which also names any vacant site, and a distance from the defect is from the nearest of that site and its H. r²SCAN and LAK are meta-GGAs, and HSE06 is a screened hybrid. A shift is a core electron's binding energy, as XPS sees it, less its element's mean in the perfect cell. An initial-state shift has no hole, and is that of the depth of r²SCAN's 1s level, for the metals too. A shift with the hole comes from the cost in total energy of taking an electron from one atom's O 1s, In 3d, Ga 2p or Zn 2p shell and out of the cell, while the valence electrons relax, without spin, and the atoms and the other core electrons are held. That cost less the 1s level's depth is set against its mean over eight O, or two atoms of that metal, drawn at random from the perfect cell, and the difference is added to the initial-state shift. A defect's cell is aligned with the perfect one on the levels of the half of the atoms that lie furthest from the defect. The atoms described are any hydroxyl's O, the nearest metal to any H on metal and, where electrons are trapped, the nearby metal or pair of metals whose spheres gain most s electrons in r²SCAN. Beside an H, those must also match the metals that hold the electrons in our DFT code. If that leaves no O or no metal, the most changed one is added, which is that within 4 Å whose 1s level the defect moves most, up or down. In, Ga and Zn count as bonded to O within 2.65, 2.35 and 2.5 Å, and to H within 2.45, 2.2 and 2.25, and H to O within 1.3.", "film's_making": "The film is modelled by 8 cubic, periodic and stoichiometric cells of 180 atoms, with no surface and no hydrogen of their own. A learned potential cooled each from a melt, at 10 K/ps from 1,900 to 700 K, at no pressure. r²SCAN relaxed the cells to zero pressure, though a cube keeps a shear stress of about 1 GPa, and aged them: it put a vacancy (neutral, and +2) or a proton at each O, or a hydride beside each metal atom, relaxed, undid that and relaxed again, and kept any form that was over 0.04 eV lower with no O–O or metal–metal bond. A wider search can still find lower ones. A sputtered or ALD film isn't made so, and its structure may differ.", "known_errors": "An initial-state shift can have the wrong sign beside a defect: in our first 450 or so defects, r²SCAN's hole added 0.4 to 1.0 eV at a hydroxyl, and took 0.3 to 1.0 eV from a metal with trapped electrons, 0.2 ± 0.1 from a hydride's metal and 0.1 ± 0.2 from an O beside a vacancy. Beside a charged defect that was alone, with no free carriers, the shifts would be roughly 0.2 eV higher for each positive charge and lower for each negative one, which can be 100% of them, and that isn't added. The few drawn atoms leave the zero of the shifts with a hole unsure by about 0.04 eV, or 8% of a shift of 0.5 eV. In five defects' cells, a cutoff of 600 eV or four k-points moved r²SCAN's shifts by at most 0.01 eV, or 2% of their mean size. Between gases, such shifts were within about 5% of those of PySCF with all electrons, though each metal had only two or three gases. No larger cell was tried, and no second code has repeated a film.", "lab_check": "Against hydroxyls' measured O 1s shifts in eight crystalline hydroxides and oxyhydroxides, r²SCAN's were 14% (0.16 eV) off on average, mostly too small, which passes our bar of 25%. LAK's and HSE06's were 12% off. In amorphous InGaZnO₄, ZnGa₂O₄ and ZnAl₂O₄, seven separations of O 1s from a metal's line, less the same in that metal's own oxide, were 92% (0.23 eV) off in r²SCAN, which misses that bar, though the sources themselves scatter by 0.1 to 0.3 eV. The shifts of metal–metal bonds in GaSe and InSe had the right sign and were 33% too small, but are too few for a test. No shift at a vacancy or a hydride was checked.", "series": "XPS shifts: oxygen vacancies in amorphous In–Ga oxide (In:Ga = 1:1)", "cell": {"name": "cell 6, site 122", "atoms_with_no_defect": "In36 Ga36 O108", "side_Å": 13.23, "film's_density_g/cm³": 6.02}, "charge": "+2", "metals_about_the_vacant_site_in_the_perfect_film": "In3Ga", "atoms_within_4_Å_of_the_defect_or_described_below,_by_their_numbers_in_this_cell,_xyz_in_Å": "the vacant site: 0.00 0.00 0.00; O 138: 1.25 -1.43 0.31; O 106: 0.94 1.95 -0.26; In 10: 2.20 0.05 -0.84; In 16: -0.93 2.12 0.57; O 157: -2.25 0.91 -0.32; Ga 60: 0.63 -1.31 2.05; In 11: -2.14 -1.04 -1.07; O 123: 1.21 -1.15 -2.31; O 86: 1.36 0.30 2.50; O 125: -1.21 1.28 2.42; O 115: -1.01 -2.75 -0.94; Ga 42: 0.88 -2.87 -0.91; O 87: -1.11 -1.69 2.58; O 167: -1.71 -0.06 -2.96; In 26: -2.67 -0.11 2.28; In 32: 0.37 0.31 -3.58; O 104: 2.10 1.33 -2.66; O 155: -3.27 -1.56 0.78; O 91: 3.50 1.51 -0.22; In 13: 2.56 2.73 1.19", "about_this_form": ["The film doesn't go back once this defect is undone, so its changes include a lasting rearrangement."], "atoms": [{"line": "O 1s of atom 106", "is": "the most changed O within 4 Å", "neighbours_(and_how_many_O_each_metal_has)": "In at 2.05 Å (4 O), In at 2.16 Å (5 O), In at 2.31 Å (6 O), In at 2.35 Å (6 O)", "from_the_defect_Å": 2.18, "in_the_perfect_film": "In at 2.04 Å (5 O), In at 2.05 Å (6 O), In at 2.16 Å (5 O)", "moved_from_there_Å": 0.81, "initial-state_shift_in_r²SCAN_eV": 0.37, "of_which_the_change_from_the_perfect_film_eV": 0.8, "shift_with_the_hole_eV": {"r²SCAN": 0.05, "LAK": 0.04, "HSE06": 0.06}}, {"line": "In 3d of atom 11", "is": "the most changed metal within 4 Å", "neighbours": "O at 2.06, 2.09, 2.17, 2.17 and 2.23 Å; nearest metal In at 3.09 Å", "from_the_defect_Å": 2.61, "in_the_perfect_film": "O at 2.12, 2.15, 2.15, 2.23, 2.24 and 2.28 Å; nearest metal In at 3.14 Å", "moved_from_there_Å": 0.43, "initial-state_shift_in_r²SCAN_eV": 0.29, "of_which_the_change_from_the_perfect_film_eV": 0.42, "shift_with_the_hole_eV": {"r²SCAN": 0.21, "LAK": 0.23, "HSE06": 0.22}}], "other_atoms_within_4_Å": {"columns": "the atom (and its neighbours), its distance from the defect in Å, its initial-state shift in r²SCAN, and the change in that from the perfect film, in eV", "rows": ["O 138 (InGa2, was In2Ga2) 1.93 0.39 -0.03", "In 10 (6 O) 2.36 0.41 0.20", "In 16 (4 O, was 5 O) 2.38 -0.27 0.40", "O 157 (In3) 2.45 -0.03 0.46", "Ga 60 (4 O) 2.51 0.11 0.01", "O 123 (In2Ga2) 2.85 0.30 -0.03", "O 86 (InGa2) 2.86 0.06 0.34", "O 125 (In3) 3.00 -0.39 0.01", "O 115 (In2Ga) 3.08 0.47 0.25", "Ga 42 (5 O) 3.14 0.10 -0.05", "O 87 (In3Ga) 3.28 0.23 -0.02", "O 167 (In4, was In3) 3.42 0.01 0.04", "In 26 (5 O) 3.52 -0.17 -0.17", "In 32 (6 O, was 5 O) 3.62 0.06 0.04", "O 104 (In3Ga, was In2Ga) 3.65 0.28 0.61", "O 155 (In4) 3.70 0.16 0.03", "O 91 (In3) 3.82 0.10 0.04", "In 13 (6 O, was 5 O) 3.93 0.20 0.24"]}, "initial-state_shifts_in_r²SCAN_of_the_cell's_107_O": {"mean_change_from_the_perfect_film_of_the_12_within_4_Å_eV": 0.21, "greatest_eV": {"here": 0.81, "at_the_same_sites_in_the_perfect_film": 1.15}, "number_over_+0.8_eV": {"here": 1, "at_the_same_sites_in_the_perfect_film": 1}}, "rough_addition_to_the_shifts_beside_the_defect_if_it_were_alone,_with_no_background_or_free_carriers,_as_a_point_charge_in_the_film's_calculated_static_permittivity_eV": 0.39, "mean_seconds_for_one_hole_on_16_vCPUs,_with_the_last_two_starting_from_r²SCAN's_orbitals": {"the start in PBEsol": 240, "r²SCAN": 368, "LAK": 498, "HSE06": 2541}, "run_times": ["r²SCAN ground state, with core levels and field gradients, in VASP, 2 runs (179 to 180 atoms): 664 to 696 s each on 16 vCPUs (AMD EPYC).", "single points with a core hole in r²SCAN, then LAK, then HSE06, in VASP, 2 runs (179 atoms): 3,637 to 3,658 s each on 16 vCPUs (AMD EPYC).", "LAK ground state, with core levels and field gradients, in VASP (179 atoms): 982 s on 16 vCPUs (AMD EPYC).", "HSE06 ground state, with core levels and field gradients, in VASP (179 atoms): 2,210 s on 16 vCPUs (AMD EPYC)."]}